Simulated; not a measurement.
{"formula": "TiPdGe", "space_group": "Pnma", "property": "orbital make-up of the electronic states", "method": {"name": "r²SCAN, with Löwdin's projections of the states", "program": "our DFT code", "known_error": "In our tests on 61 crystals, our DFT code and VASP agreed within 0.05 eV on a centre and 1 point on a share nine times in ten, but another choice of orbitals often changes a share by 10 to 60% of itself, and typically moves a centre by 0.1 eV, or by 0.3 for an early metal's d and 0.7 for a metal's p."}, "notes": ["Our DFT code projects the states on free atoms' orbitals, made orthogonal by Löwdin's method, and our own script averages over energy, so counts and shares are approximate.", "A shell's centre is the mean energy of the middle 80% of its filled states, over all its element's atoms, and its marks are the means around their 10% and 90% points. Its count includes its share of the bonds, so a formally empty shell has one too.", "Energies are from the Fermi level, and states are counted down to −12 eV, or −17 for Ti 3d, Ge 4s and Ge 4p. A shell may have gaps between its marks, so its centre is a mean and needn't be a level. Weight in a distant band can pull a mark far out, and the centre too.", "Densities of states are of both spins, and are converged to about 5%, except beside narrow peaks and in dips. Those at the Fermi level are averaged over about 0.1 eV, so beside a steep edge they take in its tail.", "The rest of the states lies in shells that aren't named, such as most elements' outer s, or in no orbital, as between the atoms. Most metals' empty p shells aren't projected on, so their neighbours' counts and shares take in part of that weight."], "caution": "The crystal's structure or ground state is in some doubt; see the notes after the results.", "values": {"filled_shells": {"Ti 3d": {"electrons_per_atom": 2.9, "centre_eV": -1.78, "lower_mark_eV": -5.3, "upper_mark_eV": -0.4}, "Pd 4d": {"electrons_per_atom": 9.2, "centre_eV": -3.93, "lower_mark_eV": -5.6, "upper_mark_eV": -2.0}, "Ge 4s": {"electrons_per_atom": 1.4, "centre_eV": -9.45, "lower_mark_eV": -10.6, "upper_mark_eV": -4.3}, "Ge 4p": {"electrons_per_atom": 3.2, "centre_eV": -3.5, "lower_mark_eV": -5.9, "upper_mark_eV": -0.9}}, "states_at_the_fermi_level_per_eV_per_atom": 0.11, "mean_states_per_eV_per_atom_in_ranges_from_the_fermi_level": {"−1.5 to 0 eV": 0.66, "−0.3 to 0 eV": 0.35, "0 to 0.3 eV": 0.21, "0 to 1.5 eV": 0.88}, "shares_at_the_fermi_level_percent": {"Ti 3d": 72, "Pd 4d": 13, "Ge 4p": 10, "the rest": 4}, "states_at_the_fermi_level_per_eV_per_atom_of_its_element": {"Ti 3d": 0.25, "Pd 4d": 0.046, "Ge 4s": 0.001, "Ge 4p": 0.036}}, "structure": {"cell": {"a": 6.395, "b": 3.844, "c": 7.551}, "sites": [["Ti", "4c", 0.0346, 0.25, 0.1832], ["Pd", "4c", 0.1431, 0.25, 0.5616], ["Ge", "4c", 0.2429, 0.25, 0.876]], "relaxed_in": "r²SCAN", "starting_structure": "a calculated one from the Materials Project"}, "ground_state": {"method": "r²SCAN", "program": "our DFT code", "energy_above_hull_meV_per_atom": 0, "magnetic_order": "none"}, "notes_on_the_results": {"notes": ["Within 1.5 eV of the Fermi level the density of states, per eV and atom and averaged over about 0.1 eV, is highest (1.38) at +1.40 eV. Within 1.5 eV of the Fermi level it is lowest (0.093) at +0.05 eV.", "The remaining notes are on the crystal's structure and ground state.", "The ground state's bands, in r²SCAN, touch or overlap only slightly, and that functional can close a real gap."]}, "run_times": {"this_property": ["Our DFT code, r²SCAN single point with density of states (12 atoms, 270 k-points, 1,683-point k-mesh for the density of states): 30 s on 16 vCPUs (AMD EPYC)."]}}